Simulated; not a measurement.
{"material": "amorphous Al₇₁Na₂₉ oxide", "family": "silicate glasses and oxynitrides", "design": {"base": "Al", "second": "Na", "second_percent": 29, "third": null, "third_percent": 0, "fourth": null, "fourth_percent": 0, "nitrogen": 0}, "nominal_atomic_percent": {"Al": 32.13, "Na": 13.12, "O": 54.75}, "method": "One cell of this glass, which learned potentials quenched from the melt and DFT then relaxed. One cell's values scatter about the glass's. Springs kept the hot anions from pairing. So fast a quench leaves more disorder than a real glass has, and the composition may really crystallise or unmix. VASP then calculated the cells in r²SCAN+rVV10 at one k-point, without spin. A cell counts as relaxed if no force is over 0.15 eV/Å. A learned potential proposes how the ions follow a strain or a field, and directions in which it slides are pinned. That can leave one cell's modulus a fifth too high. The moduli are Voigt's averages, an upper bound. Neighbours are counted within 1.32 times the cation's usual distance to its three nearest anions, and their means are over the cations. The mean bond length averages each kind of bond's median. The formation energy is from the elements' crystals and molecules, whose runs had their own cutoff and k-meshes, with no correction. The electrons' responses are plain r²SCAN's. The spectrum is of independent electrons on a finer mesh, with the empty bands raised by HSE06's shift. Tauc's line is fitted where α is 30,000 to 200,000 per cm, and no gap is given where it ends well below the cells' lowest transitions. The index is at 633 nm, from ε∞ in a finite field, with that spectrum's dispersion.", "check_against_measurements": {"summary": "Against measurements on dense films and bulk glasses of oxides and oxynitrides, this method's mean error, and its root-mean-square error in a change, were: density 1% low and 5% (45 cases); Young's modulus 18% low and 21% (29 cases); index 1% high and 3% (34 cases); dielectric constant κ 3% low and 37% (76 cases); Tauc gap 13% low and 23% (31 cases, and 1 with no value). Over amorphous materials of all sorts, they were 1% high and 2% for 50 bond lengths, and 1% high and 13% for 53 coordination numbers. No formation energy or thermal conductivity was compared.", "properties": {"density": {"bar": "met", "least_change_taken_as_resolved": "12%"}, "Young's modulus": {"bar": "missed, with an error in a change of 21% (23% among films), against a bar of 11% and 64% for predicting no change", "least_change_taken_as_resolved": "26%"}, "refractive index": {"bar": "missed, with an error in a change of 4.1% among films, against a bar of 3.5% and 19% for predicting no change", "least_change_taken_as_resolved": "7%"}, "dielectric constant κ": {"bar": "missed, with an error in a change of 37% (45% among films), against a bar of 15% and 90% for predicting no change", "least_change_taken_as_resolved": "45%"}, "Tauc gap": {"bar": "missed, with an error in a change of 23%, against a bar of 9% and 39% for predicting no change", "least_change_taken_as_resolved": "26%"}, "mean bond length": {"bar": "missed, with an error in a change of 2.7% among films, against a bar of 2% and 22% for predicting no change", "least_change_taken_as_resolved": "4%"}, "mean coordination number": {"bar": "missed, with an error in a change of 13% (15% among films), against a bar of 10% and 69% for predicting no change", "least_change_taken_as_resolved": "17%"}}}, "atoms_in_the_cell": {"Al": 31, "Na": 13, "O": 53}, "density_g_per_cm3": 2.785, "youngs_modulus_gpa": 105.206, "mean_coordination": 4.682, "mean_bond_length_angstrom": 2.028, "formation_energy_ev_per_atom": -2.98, "bulk_modulus_gpa": 89.513, "shear_modulus_gpa": 40.336, "failures": [], "structure_from_the_learned_potential": {"cubic_cell_side_angstrom": 10.58, "positions_angstrom": {"Al": [[6.59, 8.18, 0.084], [4.564, 4.214, 1.358], [7.344, 8.84, 5.547], [7.59, 7.43, 8.162], [6.61, 4.721, 3.942], [0.687, 7.865, 0.333], [3.606, 10.416, 9.321], [5.227, 6.853, 2.591], [10.419, 3.011, 6.075], [9.775, 0.379, 4.897], [2.683, 2.44, 5.96], [3.523, 7.586, 9.777], [0.559, 10.199, 2.477], [10.039, 5.345, 4.17], [5.408, 5.387, 9.038], [8.028, 0.166, 1.955], [10.268, 1.804, 0.293], [6.975, 5.169, 0.876], [6.654, 10.396, 8.124], [9.046, 1.642, 8.015], [10.562, 8.422, 5.152], [2.657, 10.463, 4.414], [4.676, 0.153, 6.312], [0.123, 7.163, 8.063], [2.645, 1.483, 0.585], [3.461, 9.16, 1.467], [5.71, 9.79, 3.354], [10.258, 4.751, 1.029], [2.468, 8.406, 6.916], [1.929, 5.429, 6.41], [4.951, 3.613, 6.365]], "Na": [[9.239, 9.738, 10.024], [1.256, 2.79, 3.051], [4.978, 6.589, 6.081], [9.65, 4.678, 8.972], [0.962, 0.264, 7.861], [8.654, 7.911, 2.627], [1.813, 3.533, 8.926], [7.449, 1.879, 5.76], [6.898, 2.292, 10.461], [7.899, 5.07, 6.574], [8.706, 2.958, 2.847], [1.85, 6.304, 2.453], [4.821, 2.024, 3.418]], "O": [[4.91, 10.543, 8.181], [6.879, 7.543, 6.605], [1.117, 5.709, 7.941], [6.5, 10.276, 6.316], [4.332, 1.927, 6.498], [0.398, 6.209, 0.57], [2.376, 9.843, 2.736], [1.268, 2.415, 6.909], [2.977, 9.942, 6.195], [6.857, 8.672, 3.929], [10.093, 1.143, 9.294], [5.737, 4.611, 7.526], [10.556, 8.925, 1.479], [5.644, 4.357, 10.473], [0.332, 3.412, 0.112], [8.558, 4.654, 0.593], [3.731, 0.053, 0.554], [0.773, 9.979, 4.533], [9.148, 3.273, 7.294], [1.011, 1.091, 1.36], [3.506, 2.83, 1.358], [0.503, 4.651, 5.475], [9.034, 9.209, 5.346], [9.074, 6.61, 7.902], [6.62, 6.815, 1.423], [4.54, 10.503, 4.473], [5.642, 6.124, 4.091], [8.698, 1.515, 1.027], [9.504, 0.727, 6.621], [2.929, 8.823, 8.605], [4.872, 8.482, 10.447], [6.713, 6.568, 9.448], [8.323, 4.942, 4.275], [7.582, 9.323, 1.011], [9.94, 2.174, 4.595], [2.463, 7.969, 0.593], [10.486, 7.038, 4.136], [6.246, 4.13, 2.259], [6.016, 3.454, 5.0], [3.845, 6.074, 9.079], [0.008, 4.557, 2.72], [2.568, 1.288, 9.394], [7.326, 8.993, 8.966], [9.415, 0.052, 3.1], [0.22, 8.32, 9.333], [2.524, 1.657, 4.428], [3.232, 4.169, 6.114], [6.518, 0.639, 2.716], [2.829, 6.926, 6.078], [4.685, 8.544, 2.544], [7.391, 1.324, 8.485], [4.0, 5.761, 1.886], [0.699, 8.277, 6.75]]}}, "structure_relaxed_by_dft": {"cubic_cell_side_angstrom": 10.575, "positions_angstrom": {"Al": [[6.585, 8.181, 0.098], [4.566, 4.222, 1.358], [7.344, 8.826, 5.547], [7.58, 7.421, 8.172], [6.609, 4.725, 3.938], [0.678, 7.863, 0.337], [3.595, 10.423, 9.314], [5.239, 6.866, 2.595], [10.417, 3.02, 6.071], [9.771, 0.371, 4.903], [2.681, 2.435, 5.953], [3.518, 7.581, 9.78], [0.559, 10.188, 2.482], [10.043, 5.343, 4.16], [5.407, 5.381, 9.031], [8.035, 0.172, 1.961], [10.272, 1.802, 0.287], [6.977, 5.18, 0.855], [6.646, 10.391, 8.125], [9.032, 1.636, 8.012], [10.57, 8.417, 5.148], [2.664, 10.457, 4.406], [4.677, 0.152, 6.307], [0.118, 7.167, 8.061], [2.645, 1.492, 0.592], [3.468, 9.147, 1.461], [5.714, 9.797, 3.355], [10.255, 4.742, 1.022], [2.47, 8.408, 6.915], [1.933, 5.434, 6.396], [4.95, 3.611, 6.358]], "Na": [[9.228, 9.739, 10.029], [1.179, 2.731, 3.078], [4.973, 6.587, 6.08], [9.67, 4.68, 8.961], [0.938, 0.24, 7.854], [8.656, 7.93, 2.637], [1.824, 3.521, 8.911], [7.458, 1.872, 5.734], [6.888, 2.289, 10.476], [7.9, 5.074, 6.571], [8.682, 2.968, 2.835], [1.86, 6.269, 2.438], [4.819, 2.034, 3.417]], "O": [[4.9, 10.537, 8.174], [6.877, 7.53, 6.609], [1.111, 5.713, 7.923], [6.497, 10.262, 6.315], [4.332, 1.927, 6.486], [0.386, 6.205, 0.557], [2.375, 9.825, 2.735], [1.263, 2.407, 6.902], [2.979, 9.938, 6.189], [6.856, 8.672, 3.928], [10.087, 1.139, 9.286], [5.742, 4.61, 7.518], [10.537, 8.92, 1.482], [5.64, 4.357, 10.465], [0.349, 3.407, 0.11], [8.555, 4.633, 0.583], [3.717, 0.052, 0.551], [0.777, 9.976, 4.535], [9.144, 3.266, 7.286], [1.011, 1.081, 1.358], [3.517, 2.83, 1.366], [0.51, 4.649, 5.465], [9.035, 9.185, 5.34], [9.066, 6.604, 7.909], [6.636, 6.821, 1.43], [4.542, 10.508, 4.469], [5.636, 6.122, 4.093], [8.706, 1.517, 1.031], [9.473, 0.703, 6.623], [2.927, 8.824, 8.605], [4.861, 8.468, 10.47], [6.711, 6.556, 9.461], [8.325, 4.947, 4.27], [7.578, 9.328, 1.016], [9.918, 2.17, 4.603], [2.45, 7.97, 0.592], [10.498, 7.033, 4.128], [6.246, 4.143, 2.254], [6.019, 3.455, 4.995], [3.847, 6.079, 9.057], [0.014, 4.548, 2.713], [2.565, 1.304, 9.39], [7.31, 8.984, 8.973], [9.416, 0.051, 3.109], [0.209, 8.327, 9.331], [2.52, 1.654, 4.421], [3.229, 4.169, 6.104], [6.529, 0.653, 2.73], [2.825, 6.933, 6.064], [4.688, 8.552, 2.553], [7.38, 1.322, 8.495], [4.019, 5.786, 1.86], [0.699, 8.282, 6.753]]}}, "run_times": ["melt and quench on the learned potential PET-MAD-S 1.6 (with VASP's single points, to correct its pressure), 6 runs (97 to 102 atoms): 6,674 to 14,205 s each on 4 vCPUs (AMD EPYC).", "r²SCAN+rVV10 relaxation in VASP, 6 runs (97 to 102 atoms): 423 to 806 s each on 16 vCPUs (AMD EPYC).", "r²SCAN response to a field in VASP, 4 runs (97 to 102 atoms): 580 to 1,418 s each on 16 vCPUs (AMD EPYC, Intel Xeon).", "r²SCAN+rVV10 force constants in VASP, 4 runs (97 to 102 atoms): 697 to 1,181 s each on 16 vCPUs (AMD EPYC, Intel Xeon).", "r²SCAN+rVV10 elastic constants in VASP, 6 runs (97 to 102 atoms): 1,290 to 1,958 s each on 16 vCPUs (AMD EPYC, Intel Xeon).", "HSE06 levels in VASP, 4 runs (97 to 102 atoms): 115 to 152 s each on 16 vCPUs (AMD EPYC, Intel Xeon).", "r²SCAN optical spectrum in VASP, 4 runs (97 to 102 atoms): 478 to 687 s each on 16 vCPUs (AMD EPYC)."]}